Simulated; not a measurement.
{"formula": "TlH2SCl", "space_group": "Pmma", "property": "orbital make-up of the electronic states", "method": {"name": "r²SCAN+rVV10, with Löwdin's projections of the states", "program": "our DFT code", "known_error": "In our tests on 61 crystals, our DFT code and VASP agreed within 0.05 eV on a centre and 1 point on a share nine times in ten, but another choice of orbitals often changes a share by 10 to 60% of itself, and typically moves a centre by 0.1 eV, or by 0.3 for an early metal's d and 0.7 for a metal's p."}, "notes": ["Our DFT code projects the states on free atoms' orbitals, made orthogonal by Löwdin's method, and our own script averages over energy, so counts and shares are approximate.", "A shell's centre is the mean energy of the middle 80% of its filled states, over all its element's atoms, and its marks are the means around their 10% and 90% points. Its count includes its share of the bonds, so a formally empty shell has one too.", "The shares of the highest filled and the lowest empty state are means over any states that are degenerate with them. Those within 0.3 eV can differ, since a flatter band nearby can outweigh that state.", "The rest of the states lies in shells that aren't named, such as most elements' outer s, or in no orbital, as between the atoms.", "These states are calculated without spin–orbit coupling, which would split Tl 6p.", "The remaining notes are on the crystal's structure and ground state.", "Without spin–orbit coupling, the gap in r²SCAN+rVV10 of a halide of Tl or Pb is typically about 10% too narrow.", "With spin–orbit coupling a gap in r²SCAN+rVV10 is usually too narrow, so it needn't be nearer the real one than the gap without."], "caution": "The crystal's structure or ground state is in some doubt; see the notes after the results.", "structure": {"cell": {"a": 8.838, "b": 4.514, "c": 5.739}, "sites": [["Tl", "2a", 0, 0, 0], ["H", "4k", 0.25, 0.2166, 0.393], ["S", "2e", 0.25, 0, 0.5568], ["Cl", "2f", 0.25, 0.5, 0.0429]], "relaxed_in": "r²SCAN+rVV10", "starting_structure": "a calculated one, made by putting other elements into a structure from the Materials Project or the Crystallography Open Database and relaxing it with the learned potential PET-OMat"}, "values": {"filled_shells": {"Tl 6s": {"electrons_per_atom": 2.0, "centre_eV": -3.58, "lower_mark_eV": -5.2, "upper_mark_eV": -0.6}, "Tl 6p": {"electrons_per_atom": 0.7, "centre_eV": null, "lower_mark_eV": null, "upper_mark_eV": -1.3}, "H 1s": {"electrons_per_atom": 0.6, "centre_eV": -5.62, "lower_mark_eV": -6.1, "upper_mark_eV": -3.9}, "S 3p": {"electrons_per_atom": 4.4, "centre_eV": -3.24, "lower_mark_eV": null, "upper_mark_eV": -0.9}, "Cl 3p": {"electrons_per_atom": 5.5, "centre_eV": -1.9, "lower_mark_eV": -3.7, "upper_mark_eV": -1.0}}, "shares_within_0.3_eV_of_the_valence_band_top_percent": {"Cl 3p": 48, "Tl 6s": 33, "S 3p": 16, "Tl 6p": 2, "the rest": 1}, "shares_within_0.3_eV_of_the_conduction_band_bottom_percent": {"Tl 6p": 78, "S 3p": 3, "H 1s": 3, "Cl 3p": 2, "the rest": 14}, "shares_of_the_highest_filled_state_percent": {"Cl 3p": 47, "Tl 6s": 37, "S 3p": 16, "the rest": 1}, "shares_of_the_lowest_empty_state_percent": {"Tl 6p": 77, "S 3p": 1, "the rest": 22}}, "ground_state": {"method": "r²SCAN+rVV10", "program": "our DFT code", "energy_above_hull_meV_per_atom": 51, "magnetic_order": "none"}, "notes_on_the_results": {"notes": ["Part of Tl 6p lies far down, among the s bands, which pull its lower mark down to −14.3 eV, and can pull its centre too, which comes out at −4.49 eV, so neither is given as a value.", "Part of S 3p lies far down, among the s bands, which pull its lower mark down to −6.0 eV, so that isn't given as a value.", "Energies are from the valence-band top, and states are counted down to −12 eV, or −17 for Tl 6s, Tl 6p, S 3p and Cl 3p. A shell may have gaps between its marks, so its centre is a mean and needn't be a level. Weight in a distant band can pull a mark far out, and the centre too.", "The remaining notes are on the crystal's structure and ground state.", "The crystal's relaxation moved far from the starting structure."]}, "run_times": {"this_property": ["Our DFT code, r²SCAN+rVV10 single point with density of states (10 atoms, 90 k-points, 840-point k-mesh for the density of states): 23 s on 16 vCPUs (Intel Xeon)."]}}